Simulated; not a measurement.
{"formula": "NbO2", "space_group": "C2", "property": "lattice thermal conductivity", "of": {"temperature_K": 600}, "method": {"name": "the phonons' Boltzmann equation with three-phonon, four-phonon and isotope scattering but none by electrons, and wave-like tunnelling between branches, on forces from r²SCAN", "program": "The DFT code, phono3py 4.13 and FourPhonon 1.3, with our own scripts for the force constants", "known_error": "In our test on six metals, against the lattice's part in published calculations that have the electrons' scattering, three came within 15% and three were about 2 to 4 times too high, and four carbides and nitrides that we checked for their high values were 4 to 9 times too high."}, "notes": ["The conductivity is a mean over directions, for the perfect lattice as it is at 0 K, whether or not that survives to this temperature.", "The force constants were fitted to the forces in 158 randomly displaced supercells, without the long-range forces of Born charges, which need a gap.", "In r²SCAN the crystal has no gap, or one of under 0.1 eV. Heat that electrons carry, which is most of a good metal's, is left out, and so is their scattering of phonons. In our test, InAs, InSb and black phosphorus, whose calculated gaps are under 0.1 eV, came within 13% of their measured conductivities. Cu, TiC and θ-TaN came within 15% of the lattice's part in published calculations that have that scattering, but W was 4 times as high. Al was about 2 to 3.5 times as high as published even without it. TiN, HfN, TaC and NbC, which were checked for their high values, were 4 to 9 times as high as published lattice parts.", "The strongest bonds set the cubic forces' share, which says little of a loosely held atom.", "The carriers' medians are weighted by the heat that each mode carries, and that of the free path needn't be the product of the other two. These medians follow whichever modes still carry the heat, so more scattering can raise them.", "Branches are counted from the lowest at each wavevector.", "The phonons' mesh has 1,170 wavevectors, and a listed mode's share of the heat is that of all its equivalent wavevectors together. The modes nearest Γ also stand for the longer waves that the mesh misses, so their shares, and those of the lowest frequencies, depend on the mesh.", "Tunnelling between branches is in the conductivity, and is left out of the shares of the heat and of the medians.", "An element's sites are numbered in the order in which the structure lists them.", "The heat capacity and the diffusivity too are the vibrations' alone.", "The supercells' electrons are smeared by 0.2 eV, which weakens any anomaly that comes from the Fermi surface.", "Wavevectors q are in the reciprocal axes of the conventional cell."], "caution": "Some of these results are doubtful; see the notes after them.", "values": {"conductivity_W_per_m_K": 3.1, "conductivity_by_axis_W_per_m_K": {"a": 3.1, "b": 3.3, "c": 2.6}, "principal_conductivities_W_per_m_K": [2.6, 3.3, 3.3], "isotopically_pure_conductivity_W_per_m_K": 3.1, "conductivity_in_100_nm_grains_W_per_m_K": 2.4, "conductivity_by_axis_within_one_100_nm_grain_W_per_m_K": {"a": 2.4, "b": 2.7, "c": 2.0}, "frequency_below_which_heat_is_carried_in_100_nm_grains_cm-1": {"50%": 84, "90%": 269}, "percent_of_heat_by_the_lowest_three_branches_in_100_nm_grains": 72, "lattice_thermal_diffusivity_mm2_per_s": 1.0, "isochoric_heat_capacity_MJ_per_m3_K": 2.98, "heat_carriers": {"median_free_path_nm": 10, "median_speed_km_per_s": 3.0, "median_lifetime_ps": 3.2, "percent_of_heat_capacity_that_carries_half_the_heat": 0.91}, "frequency_below_which_heat_is_carried_cm-1": {"50%": 65, "90%": 233}, "percent_of_heat_by_frequency_cm-1": {"0 to 50": 36, "50 to 100": 30, "100 to 150": 14, "150 to 200": 6, "200 to 250": 5, "250 to 300": 2, "300 to 350": 1, "350 to 400": 1, "over 400": 4}, "percent_of_heat_by_branch": {"1": 25, "2": 32, "3": 22, "4": 2, "5": 2, "6": 3, "7 to 27": 15}, "modes_that_carry_the_most_heat": [{"branch": 2, "at": "q = (0, 1/13, 0)", "equivalent_wavevectors": 2, "frequency_cm-1": 22, "speed_km_per_s": 3.3, "lifetime_ps": 78, "percent_of_heat": 3.6}, {"branch": 1, "at": "q = (1/5, 0, −1/9)", "equivalent_wavevectors": 2, "frequency_cm-1": 23, "speed_km_per_s": 2.9, "lifetime_ps": 83, "percent_of_heat": 3.2}, {"branch": 3, "at": "q = (0, 0, 1/9)", "equivalent_wavevectors": 2, "frequency_cm-1": 42, "speed_km_per_s": 6.9, "lifetime_ps": 17, "percent_of_heat": 2.9}, {"branch": 1, "at": "q = (0, 1/13, 0)", "equivalent_wavevectors": 2, "frequency_cm-1": 19, "speed_km_per_s": 3.0, "lifetime_ps": 58, "percent_of_heat": 2.2}, {"branch": 2, "at": "q = (1/5, 0, −1/9)", "equivalent_wavevectors": 2, "frequency_cm-1": 26, "speed_km_per_s": 3.5, "lifetime_ps": 38, "percent_of_heat": 2.1}, {"branch": 1, "at": "q = (1/5, 0, 0)", "equivalent_wavevectors": 2, "frequency_cm-1": 23, "speed_km_per_s": 3.0, "lifetime_ps": 47, "percent_of_heat": 1.9}, {"branch": 1, "at": "q = (0, 0, 1/9)", "equivalent_wavevectors": 2, "frequency_cm-1": 18, "speed_km_per_s": 2.9, "lifetime_ps": 59, "percent_of_heat": 1.8}, {"branch": 2, "at": "q = (0, 0, 1/9)", "equivalent_wavevectors": 2, "frequency_cm-1": 22, "speed_km_per_s": 3.7, "lifetime_ps": 32, "percent_of_heat": 1.6}], "heat_capacity_weighted_anharmonic_linewidth_percent_of_frequency": 4.2, "cubic_forces_at_classical_thermal_displacements_percent_of_harmonic": 22, "four_phonon_percent_of_heat_carrying_phonons_scattering": 10, "tunnelling_percent_of_conductivity": 13}, "structure": {"cell": {"a": 9.511, "b": 3.938, "c": 6.744, "beta": 113.32}, "sites": [["Nb", "2a", 0, 0, 0], ["Nb", "4c", 0.1504, 0.2197, 0.5825], ["O", "4c", 0.0099, 0.2151, 0.7488], ["O", "4c", 0.168, 0.732, 0.1121], ["O", "4c", 0.173, 0.7206, 0.555]], "relaxed_in": "r²SCAN", "starting_structure": "a calculated one from the Alexandria database"}, "ground_state": {"method": "r²SCAN", "program": "dft", "energy_above_hull_meV_per_atom": 102, "magnetic_order": "none"}, "notes_on_the_results": {"notes": ["The direction of the lowest principal value lies 13° from c.", "The conductivity would be 10% higher without four-phonon scattering, and 1% lower in the relaxation-time approximation.", "Our own correction for the longest sound waves, which phono3py's mesh samples poorly, gives 12% of the conductivity.", "The grains' walls are taken to scatter every phonon. The conductivity in grains includes 0.39 W/(m K) of tunnelling, which was calculated again with the walls' scattering added to the modes' widths. The values by axis within one grain include tunnelling.", "Tunnelling isn't calculated again for the mean values without four-phonon scattering and with one isotope of each element, but is held at 0.39 W/(m K).", "By the fitted force constants, the lowest optical mode at Γ is 136 cm⁻¹, moving the atoms mostly along b, with 86% of its kinetic energy on Nb (50% on Nb1 and 36% on Nb2) and 14% on O; and the lowest mode of the waves that double the cell, at q = (1/2, 1/2, 1/2), is 50 cm⁻¹, moving the atoms mostly along b, with 70% of its kinetic energy on Nb (59% on Nb1 and 12% on Nb2) and 30% on O (21% on O2). A mode can be low because its atoms are heavy, so these shares needn't show which atom is held most loosely. But a separate calculation by frozen waves gave 38 cm⁻¹ for the lowest mode of the waves that double the cell. So at least one of the two calculations is off there, and the conductivity may be too.", "At 600 K its phonons are strongly damped. Heat then also shifts their frequencies, which is left out, and can change the value by a third or more.", "A separate calculation of its harmonic spectrum, by frozen waves, found no imaginary mode at its own wavevectors.", "The remaining notes are on the crystal's structure and ground state.", "The crystal lies 102 meV per atom above another structure of this formula, one from the Materials Project in space group I4_1/a."]}, "run_times": {"this_property": ["Drawing of randomly displaced supercells: 2 s on 4 vCPUs (AMD EPYC).", "r²SCAN single point, 162 runs: from 9 s (27 atoms, 60 k-points) to 49 s (45 atoms, 80 k-points) on 16 vCPUs, summing to 55 min.", "phono3py and FourPhonon, phonon Boltzmann transport with three-phonon scattering and randomly sampled four-phonon processes, after a fit of force constants to given forces (9 atoms, 1,170 three-phonon q-points): 27 min on 16 vCPUs (AMD EPYC).", "Together these used 22 vCPU-hours."]}}